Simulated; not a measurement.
{"formula": "Y4ZnAl3", "space_group": "Imm2", "property": "Bader charges", "method": {"name": "r²SCAN, with Bader's analysis of the density", "program": "our DFT code", "known_error": "In our tests on over 100 crystals, our DFT code's and VASP's mean charges of an element differed by 0.01 e in the median, and by about 0.3 e at most, in perchlorates, where our DFT code's match a calculation with all the electrons."}, "notes": ["Sites are numbered by element in the order of the structure's list, and are given only where an element's atoms differ by 0.05 e or more.", "A Bader charge is not an oxidation state: in a salt it's usually smaller, and in an alloy it also counts how the atoms share the space.", "Our own script averages the atoms' charges, and gives any maximum of the density on a bond between two like atoms of a non-metal or metalloid to those atoms.", "Electrons between the atoms, as in an electride, count as an atom's unless the density has a maximum there."], "caution": "The crystal's structure or ground state is in some doubt; see the notes after the results.", "structure": {"cell": {"a": 4.052, "b": 4.398, "c": 22.444}, "sites": [["Y", "2a", 0, 0, 0], ["Y", "2a", 0, 0, 0.3951], ["Y", "2b", 0, 0.5, 0.1458], ["Y", "2b", 0, 0.5, 0.7533], ["Zn", "2a", 0, 0, 0.5384], ["Al", "2a", 0, 0, 0.8599], ["Al", "2b", 0, 0.5, 0.2873], ["Al", "2b", 0, 0.5, 0.6079]], "relaxed_in": "r²SCAN", "starting_structure": "a calculated one, made by putting other elements into a structure from the Materials Project or the Crystallography Open Database and relaxing it with the learned potential PET-OMat"}, "values": {"mean_charges_e": {"Y": 1.5, "Zn": -1.69, "Al": -1.43}, "charges_of_unlike_sites_e": {"Al1": -1.52, "Al2": -1.51, "Al3": -1.27}, "mean_basin_volumes_Å3": {"Y": 18.9, "Zn": 30.9, "Al": 31.1}}, "ground_state": {"method": "r²SCAN", "program": "our DFT code", "energy_above_hull_meV_per_atom": 24, "magnetic_order": "ferromagnetic", "kind_of_order_is_decided_in_this_method": false}, "notes_on_the_results": {"notes": ["The remaining notes are on the crystal's structure and ground state.", "The magnetic order is undecided, since a rougher run with opposed spins, which are slight within the atomic spheres, ended near or below parallel spins and wasn't followed up. DFT often gives a metal weak moments that the real one lacks, so this one's may not be real."]}, "run_times": {"this_property": ["Our DFT code, r²SCAN single point with Bader charges (8 atoms, 480 k-points, spin-polarised): 35 s on 16 vCPUs (AMD EPYC)."]}}